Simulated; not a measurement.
{"step": "C2H5* → C2H4* + H*", "covered_by": "C2H5*, 6 in the cell, or 4.1 a nm²", "face": "θ-CuAl₂(001)", "about": "Part of a network of reactions for the thermal atomic layer deposition of CuAl2 on itself. The slab was cut from the crystal at rev-vdW-DF2's lattice (a = 6.044, c = 4.870 Å), and is 7.1 Å thick, with its lowest 55% of atoms held and Al outermost. In rev-vdW-DF2 it had the lowest surface energy of 29 endings of 9 low-index faces that aren't polar, each in its smallest cell, at chemical potentials midway between those of the film's equilibria with its two neighbouring solids. In rev-vdW-DF2's tests of this slab with Cl, CO and an adatom, a finer k-mesh than the energies' moved an energy of adsorption by up to 0.07 eV (5.8%), a wider cell (where the site was the same) by 0.02 eV (1.8%), and more held layers by 0.10 eV (8.0%), where the percentages are of those energies' mean size. The film is taken to be this form of the crystal, though it may grow in another, or be amorphous.", "method": "Plane-wave PAW DFT in our DFT code. rev-vdW-DF2 made the structures and vibrations, from starts that learned potentials proposed, and r²SCAN+rVV10, optB88-vdW and RPBE are single points on those structures. optB88-vdW is close kin to rev-vdW-DF2, so their agreement shows little. RPBE has no dispersion, so it binds large fragments too weakly, to the slab and to each other. A star marks what is adsorbed. Energies are electronic, with no zero-point energy unless they say so. PET-MAD ran with D3 dispersion. The slab is Al64Cu24, with its lowest 48 atoms held, in a cell of 1.46 nm² by 25 Å, with a dipole correction. Its k-mesh is 3×3 for structures and 3×3 for energies, which are extrapolated from a Gaussian smearing of 0.2 eV. Each energy had a search for lower electronic states. rev-vdW-DF2's also tested for a magnet, and the other methods have spin only where it found one. In a bond or a structure the slab's atoms are marked (s) and the layer's (l), and z is from the slab's highest atom under the layer alone. Atoms count as bonded within 1.22 times the sum of their covalent radii plus 0.1 Å, and hollows of different stacking aren't told apart. Wavenumbers are with the slab held still, so by the reduced mass the stretch of a bond to one of its atoms is too low, by up to about half where that atom is much the lighter. The layer is held still too, so the stretch of a heavy atom's bond to one of its light atoms can be several times too low. The layer's copies are spectators, and whatever the equation names is added to them. Every structure has that same count, which stay whole on the slab but are arranged anew, and its energy is taken against the layer alone, as its own search arranged it, which needn't be the lowest way. What is added can squeeze the spectators into the rest of a small cell, which can cost more than on a wide face at this coverage. Only a metal atom that is added, bare or in a complex, may bond to spectators, and not if one of its ligands is their like. Any other bond to one counts as another species, and so as another step. Whether such a layer would form, or last at a process's temperature, isn't tested here. Each reactant and product is at its lowest found, in a cell of its own with the whole layer.", "the_layer_alone_in_rev-vdW-DF2": {"copies_by_their_bonds": {"C to 1 Al": 6}, "it_rebuilds_the_face": "It moves atoms of the slab by up to about 0.9 Å."}, "search": "The learned potential PET-MAD began 18 scans and 40 guesses with the bonds half made, tried tops in 112 further arrangements of the spectators, and refined the lowest. DFT tried 3 of its lowest paths, and a lower one may exist. Moves between sites, of the spectators too, are taken to be faster than the step.", "known_errors": ["Against 15 barriers of small molecules on Ru, Rh, Ir and NiAl, derived from measurements (three are those of functionals that match molecular beams, one of them RPBE), the mean absolute error was 0.41 eV (46% of the mean size) in rev-vdW-DF2, 0.50 (55%) in r²SCAN+rVV10, 0.35 (39%) in optB88-vdW and 0.16 (18%) in RPBE. On average rev-vdW-DF2 put the 7 from the gas 0.56 eV (77%) too low, the 5 splittings on the surface 0.29 eV (31%) too low and the 3 recombinations 0.28 eV (22%) too high. In rev-vdW-DF2, 29 differences between them of over 0.2 eV (0.87 on average) were 58% off, and 86% had the right sign. So rev-vdW-DF2 missed our pass mark (0.2 eV and 25%, with differences under 50% off and 85% right in sign). RPBE met it. Trends between faces are barely tested. No measured case had a halogen, a precursor or a large ligand, or was on Mo or a silicide.", "That check is of clean faces. Among spectators only two values were checked, water's binding among O on Ru and CO's barrier to burning among O on Rh (with 0.44 of a layer, against the measured 0.5), and the mean absolute error was 0.18 eV (20% of the mean size) in rev-vdW-DF2, 0.33 (37%) in r²SCAN+rVV10, 0.18 (21%) in optB88-vdW and 0.27 (30%) in RPBE. These are too few for a pass.", "A lower arrangement may exist. A fragment that is no step's reactant has seldom had such a start.", "Of 161 random states and tops on covered faces, a search twice as long from another seed found one lower by over 0.1 eV for 29 (18%), by 1.12 eV at most, and only a higher one for 25. It found one for 1 of the 2 that had none.", "In 14 random cases with no spin in the narrower cells, VASP's r²SCAN+rVV10 gave the saddles' heights over their two ends within 0.008 eV of this program's on average (1.0% of their mean size), and 0.04 eV at worst."], "outcome": "The top is a saddle that was converged on DFT's forces, with a negative curvature along its mode. DFT relaxations from its two sides gave the structures before and after it. Those could stop at 0.05 eV/Å, so either may be a shelf and no true minimum.", "top_above_the_reactants_eV": {"covered": {"rev-vdW-DF2": 1.35, "r²SCAN+rVV10": 1.6, "optB88-vdW": 1.37, "RPBE": 1.46, "range": "0.25 eV, 17% of their mean size (0.25 eV without RPBE)"}, "clean": {"rev-vdW-DF2": 1.27, "r²SCAN+rVV10": 1.38, "optB88-vdW": 1.26, "RPBE": 1.34}}, "top_above_the_products_eV": {"covered": {"rev-vdW-DF2": 1.16, "r²SCAN+rVV10": 1.49, "optB88-vdW": 1.19, "RPBE": 1.07, "range": "0.42 eV, 34% of their mean size (0.33 eV without RPBE)"}, "clean": {"rev-vdW-DF2": 1.05, "r²SCAN+rVV10": 1.27, "optB88-vdW": 1.1, "RPBE": 0.99}}, "reaction_energy_eV": {"covered": {"rev-vdW-DF2": 0.19, "r²SCAN+rVV10": 0.11, "optB88-vdW": 0.17, "RPBE": 0.39, "range": "0.28 eV, 130% of their mean size (0.08 eV without RPBE)", "signs": "agree"}, "clean": {"rev-vdW-DF2": 0.22, "r²SCAN+rVV10": 0.1, "optB88-vdW": 0.17, "RPBE": 0.35}}, "rise_of_the_top_from_the_clean_face_eV": {"rev-vdW-DF2": 0.15, "r²SCAN+rVV10": 0.11, "optB88-vdW": 0.12, "RPBE": 0.59, "range": "0.48 eV, 198% of their mean size (0.04 eV without RPBE)", "signs": "agree"}, "rates": {"about": "By transition-state theory, at kT/h over the highest in free energy of the top and the two sides, with no tunnelling, diffusion or count of equivalent paths. Where two fragments meet, a constant is per site, and is to be multiplied by both coverages. The adsorbate's atoms vibrate harmonically on a rigid slab, with imaginary modes and those under 50 cm⁻¹ raised to that, which understates the entropy of what is loosely bound. They leave out the layer's own vibrations and the entropy of its arrangements.", "°C": [200, 300, 400], "forward": {"rev-vdW-DF2_zero_point_change_to_the_top_eV": -0.15, "rev-vdW-DF2_prefactor_over_the_top_at_300_°C_per_s": "5.1e+12", "log10_rate_constant_per_s": {"rev-vdW-DF2": [-0.2, 2.1, 3.8], "r²SCAN+rVV10": [-2.9, -0.1, 1.9], "optB88-vdW": [-0.4, 2.0, 3.6], "RPBE": [-1.4, 1.2, 2.9], "range": [2.7, 2.2, 1.9], "range_without_RPBE": [2.7, 2.2, 1.9]}}, "backward": {"rev-vdW-DF2_zero_point_change_to_the_top_eV": -0.01, "rev-vdW-DF2_prefactor_over_the_top_at_300_°C_per_s": "2.2e+13", "log10_rate_constant_per_s": {"rev-vdW-DF2": [1.0, 3.2, 4.8], "r²SCAN+rVV10": [-2.5, 0.3, 2.3], "optB88-vdW": [0.7, 3.0, 4.6], "RPBE": [2.0, 4.1, 5.5], "range": [4.5, 3.8, 3.2], "range_without_RPBE": [3.5, 2.9, 2.5]}}}, "in_rev-vdW-DF2": {"apart": {"C2H5*": "C to 1 Al", "C2H4*": "C to 1 Al (×2)", "H*": "H to 2 Al"}, "along_the_path": {"before": {"eV_against_the_top_on_the_structures_mesh": -1.3, "parting_C4–H7_Å": 1.11, "bonded": "C to 1 Al"}, "top": {"eV_against_the_top_on_the_structures_mesh": 0.0, "parting_C4–H7_Å": 2.0, "bonded": "C to 1 Al; H to 1 Al"}, "after": {"eV_against_the_top_on_the_structures_mesh": -0.18, "parting_C4–H7_Å": 2.94, "bonded": "H to 1 Al"}}, "at_the_top": {"bonds_to_the_slab_Å": {"C1–Al(s)": [2.39], "H7–Al(s)": [1.65]}, "own_bonds_Å": {"C1–H2": 1.09, "C1–H3": 1.09, "C1–C4": 1.37, "C4–H5": 1.09, "C4–H6": 1.09}, "bader_charge_e": -0.77, "bader_charges_e": {"C1": -0.32, "H2": 0.03, "H3": 0.05, "C4": -0.03, "H5": 0.07, "H6": 0.05, "H7": -0.61}, "work_function_eV": {"the_layer_alone": 4.16, "with_it": 4.07}, "wavenumbers_cm-1": "172i 121 150 195 278 365 465 573 790 810 902 937 1195 1246 1405 1487 1573 3040 3056 3125 3154", "to_the_nearest_spectators_Å": ["H3–H(l) 1.99", "H5–H(l) 2.07", "H2–H(l) 2.29"], "structure_Å": "C1 0.00 0.00 2.08; H2 -0.47 0.98 2.07; H3 -0.67 -0.86 2.02; C4 1.24 -0.15 2.65; H5 1.79 0.69 3.06; H6 1.65 -1.14 2.85; H7 2.69 0.06 1.29; Al(s) 0.22 -0.39 -0.26; Al(s) 3.15 0.50 -0.23; H(l) -2.31 -1.93 2.36; H(l) 1.37 2.46 2.08; H(l) -1.63 2.90 2.57"}}, "notes_on_the_results": {"doubts": ["C2H5*, with the layer, moves an atom of the slab by about 0.89 Å, so it doesn't simply lie on the face as that was cut.", "C2H4*, with the layer, moves an atom of the slab by about 0.92 Å, so it doesn't simply lie on the face as that was cut.", "H*, with the layer, moves an atom of the slab by about 0.91 Å, so it doesn't simply lie on the face as that was cut.", "The top, with the layer, moves an atom of the slab by about 0.88 Å, so it doesn't simply lie on the face as that was cut."]}, "run_times": ["a search for a fragment's layers with the learned potential PET-MAD (200 atoms): 8,650 s on 16 vCPUs (AMD EPYC).", "anneals by molecular dynamics, and relaxations with a learned potential, and not DFT (130 atoms): 82 s on one shared H100.", "relaxations with a learned potential, and not DFT (130 atoms): 2 s on one shared H100.", "rev-vdW-DF2 relaxation of a slab in our DFT code, 5 runs (130 atoms): 135 to 608 s each on 16 vCPUs (AMD EPYC).", "rev-vdW-DF2 single point on a slab in our DFT code, with a search for lower electronic states, 3 runs (130 to 137 atoms): 50 to 623 s each on 16 vCPUs (AMD EPYC, Intel Xeon).", "a search for a fragment's poses with the learned potential PET-MAD (95 atoms): 159 s on 16 vCPUs (AMD EPYC).", "a search for a step's saddles with the learned potential PET-MAD, 2 runs (95 to 137 atoms): 514 to 2,331 s each on 16 vCPUs (AMD EPYC).", "a search for a fragment's poses among spectators with the learned potential PET-MAD (137 atoms): 1,018 s on 16 vCPUs (Intel Xeon).", "rev-vdW-DF2 search for a saddle and its ends in our DFT code, with the learned potential PET-MAD choosing the steps (137 atoms): 1,878 s on 16 vCPUs (AMD EPYC).", "r²SCAN+rVV10 single point on a slab in our DFT code, with a search for lower electronic states, 2 runs (130 to 137 atoms): 191 to 631 s each on 16 vCPUs (AMD EPYC, Intel Xeon).", "optB88-vdW single point on a slab in our DFT code, with a search for lower electronic states, 2 runs (130 to 137 atoms): 55 to 56 s each on 16 vCPUs (AMD EPYC).", "RPBE single point on a slab in our DFT code, with a search for lower electronic states, 2 runs (130 to 137 atoms): 40 to 119 s each on 16 vCPUs (AMD EPYC, Intel Xeon).", "rev-vdW-DF2 force constants of an adsorbate by finite differences in our DFT code, 2 runs (137 atoms): 395 to 2,985 s each on 16 vCPUs (AMD EPYC, Intel Xeon)."]}